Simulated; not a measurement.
{"title": "Rh dissolved in Ni₃Si", "series": ["Guests in Ni₃Si, between the sites", "Guests in Ni₃Si, on the Ni site", "Guests in Ni₃Si, on the Si site", "Rh in silicides, between the sites", "Rh in silicides, on a metal's site", "Rh in silicides, on a non-metal's site"], "method": "Plane-wave PAW DFT in our DFT code, in a neutral periodic cell of the ideal crystal, of fixed size, at 0 K, with no zero-point energy or spin–orbit coupling. The learned potential PET-MAD-S 1.6 proposed starting structures, and gives none of the values. r²SCAN relaxed them with quicker settings: a 2×2×2 k-mesh, a smearing of 0.2 eV, coarser grids, larger cores for a host's late metals, and plane waves that fade out around 390 eV. r²SCAN's energies are single points at those structures, on a 7×7×7 mesh (interpolated from a coarser one) with that cutoff at 510 eV and a search for lower electronic and magnetic states, and are extrapolated from a smearing of 0.1 eV to none. PBEsol, RPBE and optB86b-vdW gave single points on the coarse mesh, with spin only where r²SCAN has moments and with those structures stretched to each one's own lattice, and take r²SCAN's correction for the mesh.", "definitions": "A solution energy is that of putting one guest atom in the crystal, and is positive where that costs energy. The guest comes from face-centred cubic Rh. A removed host atom goes to a reservoir at either of two limits. Each is where the host meets that pure element (face-centred cubic Ni; diamond-cubic Si) or, if that comes first, where the other element's vacancies cost nothing. Each method has its own limits, which are named as in r²SCAN. These are outer bounds, which ignore antisites, the host's other compounds and any that the guest would form. A relaxation volume is by how much the defect would swell a free crystal, from the cell's pressure. The strain energy is roughly what that swelling would take off the solution energy, and hasn't been taken off. A route's highest saddle includes the making of any vacancy, and so is its activation energy in equilibrium, along its easiest direction. Routes and sites that aren't listed aren't compared, and may be lower.", "known_errors": "These solution energies haven't been checked against measurements. Interstitials' barriers in compounds haven't been checked against measurements. In compounds, activation energies were on average 51% off the measured ones, and 9 of 10 were too high. That misses our mark for the values. In tests, a final mesh 1.6 times as dense moved 9 solution energies by 0.03 eV on average (0.9% of their size, and 0.06 eV at most). Cells of twice the size moved 15 solution energies by 0.05 eV on average (1.4% of their size, and 0.19 eV at most). VASP in our DFT code's place moved 9 solution energies by 0.01 eV on average (0.3% of their size, and 0.03 eV at most).", "doubts": ["Some of these results are doubtful; see the notes after them."], "host": {"name": "Ni₃Si", "structure": "Cu₃Au type", "space_group": "Pm-3m (221)", "r²SCAN lattice constants, Å": [3.464, 3.464, 3.464], "r²SCAN bulk modulus, GPa": 240, "supercell": "108 sites, at least 10.39 Å from their images", "formation energy, eV per atom": {"r²SCAN": -0.43, "PBEsol": -0.53, "RPBE": -0.43, "optB86b-vdW": -0.45}, "r²SCAN mean Bader charges, e": {"Ni": -0.16, "Si": 0.47}, "r²SCAN chemical potentials, in eV from the pure elements'": {"Ni-rich": {"Ni": 0.0, "Si": -1.74}, "Si-rich": {"Ni": -0.58, "Si": 0.0}}}, "sites": {"on the Ni site": {"solution energy, eV": {"against pure Ni": {"r²SCAN": 0.19, "PBEsol": 0.29, "RPBE": 0.15, "optB86b-vdW": 0.25}, "Ni-rich": {"r²SCAN": 0.19, "PBEsol": 0.29, "RPBE": 0.15, "optB86b-vdW": 0.25}, "Si-rich": {"r²SCAN": -0.39, "PBEsol": -0.42, "RPBE": -0.42, "optB86b-vdW": -0.36}}, "agreement": "r²SCAN, PBEsol, RPBE and optB86b-vdW put its value against pure Ni from 0.15 to 0.29 eV, a spread of 74% of r²SCAN's value.", "in r²SCAN": {"guest's nearest atoms' distances, Å": {"Si": [2.47, 2.47, 2.47, 2.48], "Ni": [2.51, 2.51, 2.51, 2.51, 2.51, 2.51, 2.51, 2.51]}, "guest's Bader charge, e": -0.67, "guest's Bader volume, Å³": 14.3, "guest's moment, μB": 0.05, "relaxation volume, Å³": 4.7, "those distances in the perfect crystal, Å": {"Si": [2.45, 2.45, 2.45, 2.45], "Ni": [2.45, 2.45, 2.45, 2.45, 2.45, 2.45, 2.45, 2.45]}, "guest's distance from the site, Å": 0.0, "largest move of a host atom, Å": 0.07, "strain energy of the fixed cell, eV": 0.01, "atoms around the guest (x y z from it, Å)": "Si 1.75 -1.75 0.00; Si -1.75 -1.75 0.00; Si 1.75 1.75 0.00; Si -1.75 1.75 0.00; Ni 0.00 -1.76 -1.80; Ni -1.76 0.00 1.80; Ni 1.76 0.00 1.80; Ni 0.00 -1.76 1.80; Ni -1.76 0.00 -1.80; Ni 0.00 1.76 -1.80; Ni 1.76 0.00 -1.80; Ni 0.00 1.76 1.80; Ni 0.00 -3.44 0.00; Ni 3.44 0.00 0.00; Ni -3.44 0.00 0.00; Ni 0.00 3.44 0.00; Ni 0.00 0.00 3.49; Ni 0.00 0.00 -3.49"}}, "on the Si site": {"solution energy, eV": {"against pure Si": {"r²SCAN": 3.03, "PBEsol": 3.3, "RPBE": 2.8, "optB86b-vdW": 2.92}, "Ni-rich": {"r²SCAN": 1.29, "PBEsol": 1.18, "RPBE": 1.1, "optB86b-vdW": 1.12}, "Si-rich": {"r²SCAN": 3.03, "PBEsol": 3.3, "RPBE": 2.8, "optB86b-vdW": 2.92}}, "agreement": "r²SCAN, PBEsol, RPBE and optB86b-vdW put its value against pure Si from 2.80 to 3.30 eV, a spread of 17% of r²SCAN's value.", "in r²SCAN": {"guest's nearest atoms' distances, Å": {"Ni": [2.5, 2.5, 2.5, 2.5, 2.5, 2.5, 2.5, 2.5, 2.5, 2.5, 2.5, 2.5]}, "guest's Bader charge, e": -0.26, "guest's Bader volume, Å³": 13.7, "guest's moment, μB": 0.88, "relaxation volume, Å³": 5.5, "those distances in the perfect crystal, Å": {"Ni": [2.45, 2.45, 2.45, 2.45, 2.45, 2.45, 2.45, 2.45, 2.45, 2.45, 2.45, 2.45]}, "guest's distance from the site, Å": 0.0, "largest move of a host atom, Å": 0.05, "strain energy of the fixed cell, eV": 0.02, "atoms around the guest (x y z from it, Å)": "Ni 0.00 1.77 1.77; Ni -1.77 -1.77 0.00; Ni -1.77 1.77 0.00; Ni -1.77 0.00 1.77; Ni 0.00 1.77 -1.77; Ni 0.00 -1.77 -1.77; Ni -1.77 0.00 -1.77; Ni 1.77 1.77 0.00; Ni 0.00 -1.77 1.77; Ni 1.77 0.00 -1.77; Ni 1.77 -1.77 0.00; Ni 1.77 0.00 1.77; Si 0.00 0.00 3.45; Si -3.45 0.00 0.00; Si 0.00 3.45 0.00; Si 0.00 0.00 -3.45; Si 0.00 -3.45 0.00; Si 3.45 0.00 0.00"}}, "added, as an interstitial": {"solution energy, eV": {"r²SCAN": 3.75, "PBEsol": 3.76, "RPBE": 3.19, "optB86b-vdW": 3.41}, "agreement": "r²SCAN, PBEsol, RPBE and optB86b-vdW put it from 3.19 to 3.76 eV, a spread of 15% of r²SCAN's value.", "in r²SCAN": {"form": "The guest is on a site of Ni, 0.07 Å from its centre. Empty or shared site: Ni (2.4 Å from the guest). An atom of Ni (2.6 Å from the guest) lies off the sites, 2.04 Å from an atom of Ni. An atom of Ni (2.6 Å from the guest) lies off the sites, 2.04 Å from an atom of Ni.", "guest's nearest atoms' distances, Å": {"Si": [2.51, 2.51, 2.52, 2.52], "Ni": [2.54, 2.54, 2.55, 2.55, 2.55, 2.56, 2.56, 2.61, 2.62]}, "guest's Bader charge, e": -0.47, "guest's Bader volume, Å³": 14.2, "guest's moment, μB": 0.07, "relaxation volume, Å³": 22.8, "atoms around the guest (x y z from it, Å)": "Si 1.74 1.81 -0.07; Si -1.75 1.81 -0.07; Si 1.84 -1.69 -0.30; Si -1.84 -1.69 -0.30; Ni 0.00 -1.71 -1.88; Ni 0.00 1.85 1.75; Ni 0.00 1.79 -1.82; Ni 1.75 0.05 -1.85; Ni -1.75 0.06 -1.85; Ni 1.85 0.33 1.73; Ni -1.85 0.33 1.74; Ni -1.02 -1.71 1.70; Ni 1.02 -1.71 1.70; Ni 0.00 -3.36 0.00; Ni 0.00 -0.02 3.38; Ni 3.47 0.06 -0.06; Ni -3.47 0.06 -0.06; Ni 0.00 3.49 -0.05", "strain energy of the fixed cell, eV": 0.35}}}, "compared": {"Ni-rich": {"lowest of these sites": {"r²SCAN": "Ni site", "PBEsol": "Ni site", "RPBE": "Ni site", "optB86b-vdW": "Ni site"}, "each route's highest saddle over the guest on its lowest site, eV": {"as an interstitial": {"r²SCAN": 4.91, "PBEsol": 4.81, "RPBE": 4.12, "optB86b-vdW": 4.35}, "by Ni vacancies": {"r²SCAN": 2.63, "PBEsol": 2.83, "RPBE": 2.38, "optB86b-vdW": 2.57}}, "lowest of these routes": {"r²SCAN": "by Ni vacancies", "PBEsol": "by Ni vacancies", "RPBE": "by Ni vacancies", "optB86b-vdW": "by Ni vacancies"}}, "Si-rich": {"lowest of these sites": {"r²SCAN": "Ni site", "PBEsol": "Ni site", "RPBE": "Ni site", "optB86b-vdW": "Ni site"}, "each route's highest saddle over the guest on its lowest site, eV": {"as an interstitial": {"r²SCAN": 5.49, "PBEsol": 5.51, "RPBE": 4.69, "optB86b-vdW": 4.96}, "by Ni vacancies": {"r²SCAN": 2.05, "PBEsol": 2.12, "RPBE": 1.82, "optB86b-vdW": 1.97}}, "lowest of these routes": {"r²SCAN": "by Ni vacancies", "PBEsol": "by Ni vacancies", "RPBE": "by Ni vacancies", "optB86b-vdW": "by Ni vacancies"}}}, "notes_on_the_results": {"doubts": ["The route by Ni vacancies has doubts, which its own record lists."]}, "run_times": ["r²SCAN relaxation of the perfect supercell, in our DFT code (108 atoms): 38 s on 16 vCPUs (AMD EPYC).", "r²SCAN single points at the full cutoff, on the fine mesh with a search for lower electronic states, and on the coarse mesh, in our DFT code, 6 runs (108 to 109 atoms): 69 to 89 s each on one H100.", "single points in PBEsol, RPBE, optB86b-vdW, in our DFT code, 4 runs (108 to 109 atoms): 25 to 46 s each on one H100.", "relaxations of a reference crystal or molecule in each functional, in our DFT code, 8 runs (1 to 8 atoms): 6 to 20 s each on 8 vCPUs (AMD EPYC).", "a search for single sites' forms with the learned potential PET-MAD-S 1.6, which only proposes structures, 2 runs (108 atoms): 68 to 100 s each on 4 vCPUs (Intel Xeon).", "r²SCAN relaxations of one site, in our DFT code, 2 runs (108 atoms): 134 to 383 s each on 8 vCPUs (AMD EPYC 9755).", "a search for forms and paths with the learned potential PET-MAD-S 1.6, which only proposes structures (109 atoms): 2,721 s on 8 vCPUs (AMD EPYC).", "a stretch of the search for the lowest path, which is many r²SCAN relaxations and elastic bands, in our DFT code (109 atoms): 1,088 s on one H100."]}